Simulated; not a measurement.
{"formula": "CsSmMnSe3", "space_group": "Cmcm", "property": "surface energy and band edges", "of": {"face": "(0 1 0)", "termination": "Cs, with 2 Se at 1.86 Å beneath it as cut"}, "method": {"name": "r²SCAN+rVV10 on a slab", "program": "our DFT code", "known_error": "Magnets with a gap are untested, and on ten faces of other crystals ionisation energies were on average 0.8 eV too low in r²SCAN and 0.4 eV off in HSE06, and up to 1.7 and 1.1 too low."}, "notes": ["The slab was started in the crystal's magnetic order, and no other was tried at the face.", "The moments are sizes, for each element's outermost atoms, however deep those lie. Each is within a sphere whose radius is about 0.4 of its atom's shortest bond, so a change in that bond at the face changes the value by that alone.", "The cut breaks 16.9 Cs–Se (3.72 Å) bonds per nm², for the two new faces together.", "The slab's atoms weren't shaken in DFT, so any distortion that orders the orbitals at the face may have been missed. In our tests with a U on six faces whose ions have a choice of orbitals, shaking lowered two surface energies, by 12 and 23%.", "The band edges leave out the 4f levels of Sm, which may really lie in the gap and set the ionisation energy or the affinity.", "The slab is bare and stoichiometric. A learned potential (PET-OMat) chose its cut and starting positions, from which r²SCAN+rVV10 relaxed it, with its middle held. A reconstruction may have been missed.", "The remaining notes are on the crystal's structure and ground state.", "Sm is calculated as trivalent, with its 4f electrons held in the core, so their moment and levels are left out. Its PAW file is pslibrary's, regenerated with an added f projector that was set by agreement with VASP.", "Sm's empty 4f level may really lie below the conduction band, and narrow the gap.", "Without a U, the gap in r²SCAN+rVV10 of a compound with moments on an open d shell can be several times too narrow.", "r²SCAN+rVV10 can choose the wrong magnetic order, or give one to a crystal that really has none."], "values": {"surface_energy_J_per_m2": 0.43, "ionisation_energy_eV": 3.44, "electron_affinity_eV": 1.41, "gap_at_face_eV": 2.02, "tensile_surface_stress_averaged_over_directions_N_per_m": -0.1, "outer_atoms_move_out_from_slab_middle_A": {"Cs": -0.4}, "moment_within_spheres_of_topmost_atoms_μB": {"Mn": 4.21}, "their_moment_within_spheres_in_the_crystal_μB": {"Mn": 4.14}}, "structure": {"cell": {"a": 4.231, "b": 15.733, "c": 11.189}, "sites": [["Cs", "4c", 0, 0.2606, 0.25], ["Sm", "4a", 0, 0, 0], ["Mn", "4c", 0, 0.5403, 0.25], ["Se", "4c", 0, 0.947, 0.25], ["Se", "8f", 0, 0.3786, 0.5593]], "relaxed_in": "r²SCAN+rVV10", "starting_structure": "a measured one from the Crystallography Open Database", "slab": {"atoms": 72, "thickness_A": 23.6, "surface_cell": {"a": 8.46, "b": 11.19, "gamma": 90.0}}}, "ground_state": {"method": "r²SCAN+rVV10", "program": "our DFT code", "energy_above_hull_meV_per_atom": 0, "magnetic_order_without_4f_moments": "antiferromagnetic"}, "notes_on_the_results": {"notes": ["A calculation of the band edges in HSE06 failed.", "Another cut of this face gives 0.37 J/m²."]}, "run_times": {"this_property": ["The learned potential PET-OMat, first guess at the structure, which DFT may not use (24 atoms): 12 s on 4 vCPUs (Intel Xeon).", "The learned potential PET-OMat, screening and relaxations of candidate slabs, 4 runs: from 93 s (at most 144 atoms, 1 face) to 4.8 min (at most 96 atoms, 13 faces) on 16 vCPUs, summing to 11 min.", "Our DFT code, r²SCAN+rVV10 relaxation in a fixed cell, 8 runs (spin-polarised, cell with vacuum): from 78 s (48 atoms, 4 k-points, 5 steps) to 4.2 min (120 atoms, 2 k-points, 4 steps) on 16 vCPUs, summing to 24 min.", "Our DFT code, r²SCAN+rVV10 single point (48 atoms, 6 k-points, spin-polarised, cell with vacuum): 5 s on one H100 GPU.", "Our DFT code, r²SCAN+rVV10 single point (24 atoms, 24 k-points, spin-polarised): 61 s on 4 vCPUs (Intel Xeon 6975P-C).", "Our DFT code, r²SCAN+rVV10 single point, 15 runs (spin-polarised): from 14 s (24 atoms, 24 k-points) to 11 min (72 atoms, 6 k-points, cell with vacuum) on 16 vCPUs, summing to 41 min.", "Our DFT code, r²SCAN+rVV10 single point (72 atoms, 28 k-points, spin-polarised, cell with vacuum): 21 min on 32 vCPUs (Intel Xeon).", "Our DFT code, r²SCAN+rVV10 single point with band energies, 5 runs (spin-polarised): from 13 s (24 atoms, 12 k-points, bands at 1 k-point) to 15 min (120 atoms, 6 k-points, bands at 11 k-points, cell with vacuum) on 16 vCPUs, summing to 29 min.", "Our DFT code, HSE06 single point with band energies (24 atoms, 12 k-points, bands at 3 k-points, spin-polarised): 6.6 min on 32 vCPUs (AMD EPYC).", "Our DFT code, HSE06 single point, unfinished, 2 runs (48 atoms, 4 k-points, spin-polarised, cell with vacuum): 5.0 h each on 32 vCPUs (Intel Xeon).", "Our DFT code, HSE06 single point, 2 runs (2 k-points, spin-polarised, cell with vacuum): 52 min (48 atoms) and 2.5 h (72 atoms) on 32 vCPUs (Intel Xeon).", "Together these used 471 vCPU-hours and 5 s of an H100.", "These runs were for 5 cuts of its faces together."]}}